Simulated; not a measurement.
{"formula": "Cs2WOF5", "space_group": "I4mm", "property": "electric field gradients and quadrupole couplings", "method": {"name": "r²SCAN+U (U = 3 eV on W)", "program": "dft", "known_error": "In our tests on 74 crystals, none a known magnet or with a U, 83 quadrupole couplings lay typically 10% from the measured ones, but small ones can be far off, and in four salts with nearly degenerate d orbitals Fe's Mössbauer splittings were mostly 1.6 to 3 times too large."}, "notes": ["The gradients are for atoms at rest. Vzz is the tensor's principal value of largest size. A coupling is the size of eQVzz/h, for the isotope's tabulated quadrupole moment Q (Stone, IAEA, INDC(NDS)-0833, 2021). A site's number counts its element's sites in the structure's order.", "Spin–orbit coupling is left out, which can move the gradients at and beside W. In our tests it moved some heavy elements' by next to nothing, and Bi's in Bi₂Se₃ by over half.", "We haven't compared a gradient at W with measurement, so the known error doesn't cover it.", "The gradients are those of the magnetic state, whose order, uneven filling of the orbitals or slight distortion can give a site a gradient or an asymmetry that the structure's symmetry forbids. Where it makes a site's atoms differ, the largest is given. An NQR line leaves out the hyperfine field of that order, which would split it.", "The remaining notes are on the crystal's structure and ground state.", "The gap in r²SCAN+U may be too narrow, but a U on Mo or W can also open a gap in a crystal that is really a metal.", "The magnetic orders were compared without spin–orbit coupling, which is strong on W, and can change which is lowest.", "r²SCAN+U can choose the wrong magnetic order, or give one to a crystal that really has none.", "A U can give moments to a compound with one d electron that really has none, as it does the metal SrVO₃, and VO₂, whose ions really pair."], "caution": "The crystal's structure or ground state is in some doubt; see the notes after the results.", "values": {"sites": {"Cs": {"Vzz_1e21_V_per_m2": 0.85, "asymmetry": 0.08, "isotope": "133Cs", "quadrupole_coupling_size_MHz": 0.071, "highest_NQR_line_MHz": 0.015}, "W": {"Vzz_1e21_V_per_m2": -9.89, "asymmetry": 0.0}, "O": {"Vzz_1e21_V_per_m2": -5.43, "asymmetry": 0.0, "Vzz_axis": "along c (towards a neighbouring W)", "isotope": "17O", "quadrupole_coupling_size_MHz": 3.36, "highest_NQR_line_MHz": 1.01}, "F1": {"Vzz_1e21_V_per_m2": 3.62, "asymmetry": 0.0}, "F2": {"Vzz_1e21_V_per_m2": 8.3, "asymmetry": 0.28}}}, "structure": {"cell": {"a": 6.471, "c": 9.209}, "sites": [["Cs", "4b", 0, 0.5, 0], ["W", "2a", 0, 0, 0.2387], ["O", "2a", 0, 0, 0.0508], ["F", "2a", 0, 0, 0.4577], ["F", "8c", 0.2142, 0.2142, 0.2626]], "relaxed_in": "r²SCAN+U (U = 3 eV on W)", "starting_structure": "a guess, made by putting other elements into another crystal's structure, and relaxing or resizing it with learned potentials"}, "ground_state": {"method": "r²SCAN+U", "program": "dft", "energy_above_hull_meV_per_atom": 0, "magnetic_order": "ferromagnetic", "kind_of_order_is_decided_in_this_method": false}, "notes_on_the_results": {"notes": ["By Löwdin's projections, O's p orbital along the axis of Vzz holds 1.64 electrons, and the two across it 1.54 each on average. These counts move charge from anions to cations, so they compare only between sites with like neighbours, and to about 0.03 electron. In our tests an imbalance of under 0.2 electron followed the gradient poorly.", "The remaining notes are on the crystal's structure and ground state.", "The magnetic order is undecided, since the lowest states are too close to rank with confidence.", "The gap depends on the order: in r²SCAN+U and on the same k-points, another state, with opposed spins and no net moment, has a gap that is 0.08 eV wider.", "The electrons with a U may settle in several states, and this is the lowest that a search found in this cell."]}, "run_times": {"this_property": ["r²SCAN+U single point with electric field gradients (9 atoms, 6×6×6 k-mesh, spin-polarised): 56 s on 4 vCPUs (Intel Xeon).", "r²SCAN+U single point (9 atoms, 6×6×6 k-mesh, spin-polarised): 70 s on 4 vCPUs (Intel Xeon).", "Together these used 8.4 vCPU-minutes."]}}